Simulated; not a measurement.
{"formula": "RbReO4", "space_group": "I4_1/a", "property": "refractive index and optical absorption", "method": {"name": "r²SCAN by independent particles, moved to HSE06's gap, without excitons, local fields, phonons or spin–orbit coupling", "program": "dft", "known_error": "In our tests on 54 crystals with direct gaps over 1.2 eV, it missed the refractive index measured below the gap by 3% on average, while Abbe numbers were about a quarter too high, and absorption near the edge was often only half the measured."}, "notes": ["If p, d or f levels of Re form a band edge, spin–orbit coupling mixes them, which can brighten a weak or forbidden transition, though not one that parity forbids.", "The onsets share the error of HSE06's gap. In our tests on 35 oxides of early transition metals to which it gave over 4 eV, HSE06's gap was always wider than the measured one, mostly an edge of absorption, by 1.0 eV on average.", "The remaining notes are on the crystal's structure and ground state.", "The gap in r²SCAN is typically 20 to 30% too narrow, by our tests."], "values": {"refractive_index_at_long_wavelengths": 1.79, "electronic_permittivity": 3.21, "refractive_index_at_589_nm": 1.83, "refractive_index_at_589_nm_by_polarisation": {"across c": 1.83, "along c": 1.82}, "birefringence_at_long_wavelengths": 0.004, "birefringence_at_589_nm": 0.004, "abbe_number": 32, "onset_of_direct_absorption_at_1_per_μm_eV": 5.96, "onset_above_band_gap_eV": 0.14, "onset_of_direct_absorption_at_10_per_μm_eV": 6.02, "direct_absorption_at_589_nm_per_μm": 0, "efficiency_of_an_ideal_solar_cell_0.5_μm_thick_by_direct_absorption_percent": 0.0}, "structure": {"origin_choice": 2, "cell": {"a": 5.89, "c": 12.98}, "sites": [["Rb", "4a", 0, 0.25, 0.125], ["Re", "4b", 0, 0.25, 0.625], ["O", "16f", 0.1181, 0.0399, 0.7012]], "relaxed_in": "r²SCAN", "starting_structure": "a calculated one from the Materials Project"}, "ground_state": {"method": "r²SCAN", "program": "dft", "energy_above_hull_meV_per_atom": 0, "magnetic_order": "none"}, "notes_on_the_results": {"notes": ["Every transition is moved up by 1.08 eV, which makes the least direct gap 5.82 eV, as in HSE06. That is also its band gap.", "The transition across r²SCAN's least direct gap, at Γ, is forbidden or nearly so: its Kane energy 2|p|²/m is under 0.01 eV. The first transition at that point whose mean Kane energy is 1 eV or more lies 0.30 eV higher.", "The polarisations' onsets lie close together: their spread, from where one reaches 1 per μm to where all do, is 0.03 eV.", "Up to 13 eV, the mean ε₂, smoothed, has 6 peaks, of which the lowest in energy and the most prominent are 11 at 6.3 eV, 3.8 at 9.2 eV, 6.1 at 10.3 eV and 4.0 at 12.0 eV."]}, "run_times": {"this_property": ["HSE06 single point with band energies (12 atoms, 32 k-points, bands at 2 k-points): 9 s on 16 vCPUs (AMD EPYC).", "r²SCAN single point with independent-particle optics, 2 runs (12 atoms, 75 k-points): 10 s (1 k-point for the optics, 37 empty bands) and 99 s (55 empty bands) on 4 vCPUs (AMD EPYC).", "Together these used 9.7 vCPU-minutes."]}}